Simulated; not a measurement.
{"formula": "MgRh2Ga4", "space_group": "P4_2/mnm", "property": "electric field gradients and quadrupole couplings", "method": {"name": "r²SCAN", "program": "dft", "known_error": "In our tests on 74 crystals, 83 quadrupole couplings of various elements lay typically 10% from the measured ones, and within 25% four times in five, though small ones can be far off."}, "notes": ["The gradients are for atoms at rest. Vzz is the tensor's principal value of largest size. A coupling is the size of eQVzz/h, for the isotope's tabulated quadrupole moment Q (Stone, IAEA, INDC(NDS)-0833, 2021)."], "caution": "Some of these results are doubtful; see the notes after them.", "structure": {"cell": {"a": 8.71, "c": 2.944}, "sites": [["Mg", "2a", 0, 0, 0], ["Rh", "4f", 0.3079, 0.3079, 0], ["Ga", "8i", 0.1934, 0.5695, 0]], "relaxed_in": "r²SCAN", "starting_structure": "a calculated one from the Alexandria database"}, "values": {"sites": {"Mg": {"Vzz_1e21_V_per_m2": 2.84, "asymmetry": 0.6, "isotope": "25Mg", "quadrupole_coupling_size_MHz": 13.7, "highest_NQR_line_MHz": 3.87}, "Rh": {"Vzz_1e21_V_per_m2": 4.35, "asymmetry": 0.87}, "Ga": {"Vzz_1e21_V_per_m2": -12.6, "asymmetry": 0.39, "Vzz_axis": "at right angles to c (towards a neighbouring Rh)", "isotope": "69Ga", "quadrupole_coupling_size_MHz": 51.9, "highest_NQR_line_MHz": 26.6}}}, "ground_state": {"method": "r²SCAN", "program": "dft", "energy_above_hull_meV_per_atom": 93, "magnetic_order": "none"}, "notes_on_the_results": {"notes": ["By Löwdin's projections, Ga's p orbital along the axis of Vzz holds 0.84 electrons, and the two across it 0.65 each on average. These counts move charge from anions to cations, so they compare only between sites with like neighbours, and to about 0.03 electron. In our tests an imbalance of under 0.2 electron followed the gradient poorly.", "At Mg and Rh, a coarser mesh of k-points may change the gradient by up to a quarter, or by 0.04 × 10²¹ V/m² where it is small.", "Where the asymmetry is near 1, Vzz's sign and axis say little."]}, "run_times": {"this_property": ["r²SCAN single point with electric field gradients (14 atoms, 832 k-points): 9 s on 16 vCPUs (AMD EPYC).", "r²SCAN single point with electric field gradients (14 atoms, 384 k-points): 48 s on 4 vCPUs (Intel Xeon).", "r²SCAN single point (14 atoms, 384 k-points): 76 s on 4 vCPUs (Intel Xeon).", "Together these used 11 vCPU-minutes."]}}